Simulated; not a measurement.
{"formula": "NaCeGa4S8", "space_group": "Fddd", "property": "a calculation that gave no result", "of": {"calculation": "the spins' linear response", "settings": {"transition": "Néel", "functional": "r2SCAN"}}, "method": {"name": "the spins' linear response, for the crystal as relaxed in r²SCAN", "program": "dft"}, "notes": ["The remaining notes are on the crystal's structure and ground state.", "r²SCAN leaves the 4f electron of trivalent Ce at the Fermi level, which can make an insulator a metal. A partly filled 4f shell has several states in r²SCAN, and a calculation can end in one that is up to 0.1 eV per atom above the lowest.", "Beside the open 4f shell of trivalent Ce, Eu or Yb, the gap in r²SCAN usually opens at the 4f levels, and was 4 to 8 times too narrow in our tests on five oxides.", "r²SCAN can choose the wrong magnetic order, or give one to a crystal that really has none."], "structure": {"origin_choice": 2, "cell": {"a": 12.19, "b": 20.309, "c": 20.409}, "sites": [["Na", "16g", 0.125, 0.125, 0.3719], ["Ce", "8a", 0.125, 0.125, 0.125], ["Ce", "8b", 0.125, 0.125, 0.625], ["Ga", "32h", 0.0854, 0.3049, 0.2504], ["Ga", "32h", 0.1245, 0.2611, 0.7522], ["S", "32h", 0.0026, 0.3436, 0.4972], ["S", "32h", 0.0033, 0.002, 0.0842], ["S", "32h", 0.0044, 0.0024, 0.5838], ["S", "32h", 0.0149, 0.0807, 0.7505]], "relaxed_in": "r²SCAN", "starting_structure": "a calculated one from the Materials Project"}, "ground_state": {"method": "r²SCAN", "program": "dft", "energy_above_hull_meV_per_atom": 0, "magnetic_order": "antiferromagnetic"}, "notes_on_the_results": {"notes": ["The calculation in r²SCAN gave no ordering temperature. Its cell's response is too large for what a run is given here, even on a coarser k-mesh, so there are no values."]}, "run_times": {"this_calculation": ["r²SCAN single point (112 atoms, 8 k-points, spin-polarised, light settings): 11 min on 16 vCPUs (Intel Xeon).", "r²SCAN single point with exchange couplings, out of memory, 3 runs (112 atoms, spin-polarised): from 14 s (4 k-points) to 28 s (3×3×3 k-mesh) on 16 vCPUs (Intel Xeon), summing to 66 s.", "Together these used 3.2 vCPU-hours."]}}